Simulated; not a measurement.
{"formula": "BiSe2", "space_group": "C2/m", "property": "phonon spectrum", "method": {"name": "harmonic phonons by finite displacements in r²SCAN+rVV10", "program": "The DFT code for the forces and phonopy 4.13 for the interpolation, with our own scripts for the force constants and sums", "known_error": "In our tests of r²SCAN on insulators without moments, the highest optical frequency at Γ, without any longitudinal shift, was typically 1.3% from the measured one (91 crystals) and the entropy at 298 K 1.2% (62), with nine in ten within about 6 and 4%, but one soft polar mode was 30% too low."}, "notes": ["The force constants are from frozen waves at 6 distinct wavevectors, on a superlattice that is at least 8 Å across.", "The LO–TO splitting is from Born charges and ε∞ found by perturbation theory with r²SCAN.", "The sums over the modes are given whether or not the crystal survives to each temperature, and leave out anharmonicity and thermal expansion.", "An instability between the calculated wavevectors could be missed, as could a weak one to a uniform strain.", "The Debye temperature is that of a Debye spectrum with the same mean frequency, and can lie far from the usual one, which rests on the sound waves.", "The dispersion's lines are in the reciprocal axes of the conventional cell, and run from Γ up to the wave that doubles the primitive cell. A point with * is interpolated, which is least sure for the lowest branches, and can make a real mode imaginary. At ζ = 0 the longitudinal modes have their shift for that direction. On a superlattice under 10 Å across, a low mode with * can be off by half or more, as one was in our test of HfVGe.", "Wavevectors q are in the reciprocal axes of the conventional cell.", "The vibrations are calculated without spin–orbit coupling, which can shift them with such heavy atoms.", "The remaining notes are on the crystal's structure and ground state.", "Without spin–orbit coupling, the gap in r²SCAN+rVV10 of a compound of Pb, Bi or Po can be far wider than the real one, as it is in PbTe and Bi₂Te₃.", "With spin–orbit coupling a gap in r²SCAN+rVV10 is usually too narrow, so it needn't be nearer the real one than the gap without."], "caution": "Some of these results are doubtful; see the notes after them.", "structure": {"cell": {"a": 15.472, "b": 4.196, "c": 5.863, "beta": 107.83}, "sites": [["Bi", "4i", 0.1324, 0, 0.4329], ["Se", "4i", 0.292, 0, 0.7922], ["Se", "4i", 0.4396, 0, 0.3109]], "relaxed_in": "r²SCAN+rVV10", "starting_structure": "a calculated one from the Alexandria database"}, "values": {"has_imaginary_modes": false, "highest_frequency_cm-1": 244, "optical_frequencies_at_gamma_cm-1": [37, 49, 54, 75, 80, 89, 106, 120, 134, 139, 147, 155, 182, 182, 243], "frequencies_at_zone_boundary_cm-1": {"q = (0, 0, 1/2)": [12, 21, 39, 41, 46, 63, 70, 80, 85, 111, 127, 138, 139, 151, 155, 185, 185, 244], "q = (1, 0, 1/2)": [16, 32, 33, 36, 50, 63, 74, 85, 86, 128, 129, 130, 139, 147, 168, 184, 187, 243], "q = (1, 0, 0)": [27, 28, 31, 37, 46, 70, 75, 78, 80, 126, 130, 135, 139, 153, 154, 182, 196, 241], "q = (1/2, 1/2, 0)": [35, 39, 48, 57, 64, 78, 83, 87, 97, 99, 127, 130, 140, 143, 148, 183, 184, 241], "q = (1/2, 1/2, 1/2)": [36, 38, 48, 56, 60, 70, 78, 88, 99, 104, 128, 133, 135, 137, 146, 181, 183, 242]}, "dispersion_cm-1": {"(ζ, 0, 0)": {"ζ = 0": [0, 0, 0, 37, 49, 54, 80, 83, 89, 120, 132, 134, 139, 154, 155, 182, 197, 243], "ζ = 1/4*": [8, 8, 16, 37, 48, 56, 78, 83, 89, 120, 132, 135, 138, 153, 156, 182, 197, 243], "ζ = 1/2*": [16, 16, 31, 36, 45, 62, 75, 82, 87, 121, 133, 136, 137, 153, 156, 182, 196, 242], "ζ = 3/4*": [23, 23, 34, 40, 42, 70, 71, 80, 84, 124, 133, 135, 138, 153, 155, 182, 196, 242], "ζ = 1": [27, 28, 31, 37, 46, 70, 75, 78, 80, 126, 130, 135, 139, 153, 154, 182, 196, 241]}, "(0, ζ, 0)": {"ζ = 0": [0, 0, 0, 37, 49, 75, 80, 89, 106, 117, 134, 139, 147, 155, 160, 182, 182, 243], "ζ = 1/4*": [25, 31, 35, 65, 66, 74, 80, 101, 103, 116, 125, 128, 137, 139, 163, 180, 181, 242], "ζ = 1/2*": [35, 36, 49, 58, 65, 78, 81, 90, 95, 103, 125, 132, 136, 145, 150, 183, 183, 241], "ζ = 3/4*": [34, 39, 42, 56, 65, 75, 84, 102, 108, 112, 122, 125, 135, 143, 146, 183, 188, 241], "ζ = 1": [27, 28, 31, 37, 46, 70, 75, 78, 80, 126, 130, 135, 139, 153, 154, 182, 196, 241]}, "(0, 0, ζ)": {"ζ = 0": [0, 0, 0, 37, 49, 54, 75, 80, 89, 106, 120, 134, 139, 148, 155, 182, 189, 243], "ζ = 1/8*": [5, 7, 14, 37, 49, 55, 71, 84, 88, 107, 120, 135, 139, 148, 156, 182, 189, 243], "ζ = 1/4*": [8, 14, 27, 39, 47, 59, 66, 86, 87, 108, 122, 137, 140, 148, 157, 183, 188, 244], "ζ = 3/8*": [11, 20, 36, 40, 46, 62, 67, 83, 86, 110, 125, 138, 140, 149, 156, 184, 186, 244], "ζ = 1/2": [12, 21, 39, 41, 46, 63, 70, 80, 85, 111, 127, 138, 139, 151, 155, 185, 185, 244]}}, "density_of_states": {"bin_width_cm-1": 20, "percent_of_modes": [1, 13, 10, 12, 11, 8, 18, 9, 1, 11, 0, 0, 6]}, "mean_frequency_cm-1": 109, "mean_frequency_by_element_cm-1": {"Bi": 73, "Se": 127}, "debye_temperature_of_the_mean_frequency_K": 210, "widest_gap_cm-1": 44, "branch_groups": [{"branches": 15, "range_cm-1": [0, 168], "kinetic_energy_percent": {"Se": 63, "Bi": 37}}, {"branches": 2, "range_cm-1": [180, 197], "kinetic_energy_percent": {"Se": 80, "Bi": 20}}, {"branches": 1, "range_cm-1": [241, 244], "kinetic_energy_percent": {"Se": 99}}], "zero_point_energy_meV_per_atom": 20.3, "vibrational_free_energy_meV_per_atom": {"50 K": 19, "100 K": 11, "200 K": -19, "298 K": -61, "600 K": -233, "1000 K": -521}, "vibrational_entropy_J_per_K_mol_atoms": {"50 K": 9.2, "100 K": 20.6, "200 K": 35.9, "298 K": 45.4, "600 K": 62.6, "1000 K": 75.2}, "isochoric_heat_capacity_J_per_K_mol_atoms": {"50 K": 12.7, "100 K": 19.9, "200 K": 23.4, "298 K": 24.2, "600 K": 24.8, "1000 K": 24.9}, "isochoric_specific_heat_at_298_K_J_per_g_K": 0.198, "mean_on_site_force_constant_N_per_m": {"Bi": 93, "Se": 89}, "rms_displacement_along_one_axis_at_298_K_Å": {"Bi": 0.138, "Se": 0.13}, "rms_displacement_along_one_axis_at_0_K_Å": {"Bi": 0.04, "Se": 0.047}, "rms_displacement_by_axis_at_298_K_Å": {"Bi": {"a": 0.131, "b": 0.125, "c": 0.159}, "Se": {"a": 0.14, "b": 0.122, "c": 0.128}}}, "ground_state": {"method": "r²SCAN+rVV10", "program": "dft", "energy_above_hull_meV_per_atom": 62, "magnetic_order": "none"}, "notes_on_the_results": {"notes": ["The optical frequencies at Γ are without the shift of the longitudinal modes, which takes none above the highest.", "The zone's boundary is listed only where a wave doubles the cell. The softest mode there has 67% of its kinetic energy on Bi and 33% on Se, and moves the atoms mostly along b. Bi moves furthest.", "The displacements are rough, since they rest on long waves that slide layers, chains or molecules past one another.", "The remaining notes are on the crystal's structure and ground state.", "The crystal's relaxation began in space group P-1 with 6 atoms in the primitive cell, and ended within 0.03 Å of the higher symmetry of space group C2/m.", "Another structure of this formula, one from the Materials Project in space group C2/m too but with its atoms arranged differently, lies 47 meV per atom below the crystal."]}, "run_times": {"this_property": ["r²SCAN+rVV10 single point, 15 runs (6 atoms, 160 k-points): 14 to 36 s each on 4 vCPUs (AMD EPYC), summing to 6.8 min.", "r²SCAN+rVV10 single point, 39 runs (12 atoms, 80 k-points): 9 to 20 s each on 16 vCPUs (AMD EPYC), summing to 10 min.", "r²SCAN DFPT permittivity and Born charges with their ground state (6 atoms, 144 k-points, 864-point k-mesh for the density and further k-points of its own for the field's response): 2.4 min on 16 vCPUs (AMD EPYC).", "phonopy, phonon spectrum and thermal properties from given force constants (6 atoms): 4 s on 4 vCPUs (AMD EPYC).", "phonopy, phonon density of states from given force constants (6 atoms): 3 s on 4 vCPUs (AMD EPYC).", "phonopy, phonon dispersion from given force constants (6 atoms): 2 s on 4 vCPUs (AMD EPYC).", "Together these used 3.9 vCPU-hours."]}}